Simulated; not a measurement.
{"series": "CH2C(CH)N*, on the clean faces of conductors", "what_changes": "the face", "about": "These values are gathered from the members' own records, and the series may have further members that aren't given here. A pair of members is compared in the methods that have both. The methods disagree on it if two put it in opposite orders, each by more than any stated margin, and it's otherwise too close to tell if one is within that margin. Signs are counted likewise. A percentage is null where the mean size is within the margin. Agreement between methods doesn't show that they're right.", "quantities": [{"quantity": "the energy of 3 CH4(g) + NH3(g) → CH2C(CH)N* + 6 H2(g), in eV", "methods_and_checks": ["Plane-wave PAW DFT. rev-vdW-DF2 made the structures and vibrations, from starts that learned potentials proposed, and r²SCAN+rVV10, optB88-vdW and RPBE are single points on those structures. optB88-vdW is close kin to rev-vdW-DF2, so their agreement shows little, and RPBE has no dispersion, so it binds large fragments too weakly. A star marks what is adsorbed. Each fragment is alone in its cell on a clean face, where a film that grows is crowded and rough. Energies are electronic, with no zero-point energy unless they say so. Against 9 binding energies of H, O and small molecules on Ru, Rh and Ir, derived from measurements, the mean absolute error was 0.33 eV (29% of the mean size) in rev-vdW-DF2, 0.49 (43%) in r²SCAN+rVV10, 0.33 (29%) in optB88-vdW and 0.29 (25%) in RPBE. In rev-vdW-DF2, all of them were too strong. RPBE's error is mostly that of NH₃ and two alkanes, which it binds too weakly or not at all. In rev-vdW-DF2, 7 differences between them of over 0.2 eV (0.61 on average) were 25% off, and 100% had the right sign. So rev-vdW-DF2 missed our pass mark (0.2 eV and 25%, with differences under 50% off and 85% right in sign). Trends between faces are barely tested. No measured case had a halogen, a precursor or a large ligand, or was on Mo or a compound."], "members": [{"member": "CoSi₂(110)", "rev-vdW-DF2": 2.5, "r²SCAN+rVV10": 2.68, "optB88-vdW": 2.52, "RPBE": 4.02}, {"member": "CoSi₂(111)", "rev-vdW-DF2": 3.46, "r²SCAN+rVV10": 3.82, "optB88-vdW": 3.44, "RPBE": 4.81}, {"member": "Mo(111)", "rev-vdW-DF2": 1.86, "r²SCAN+rVV10": 2.13, "optB88-vdW": 1.93, "RPBE": 3.5}, {"member": "NiSi(010)", "rev-vdW-DF2": 3.2, "r²SCAN+rVV10": 3.54, "optB88-vdW": 3.14, "RPBE": 4.61}, {"member": "TaSi₂(10-12)", "rev-vdW-DF2": 2.83, "r²SCAN+rVV10": 3.28, "optB88-vdW": 2.8, "RPBE": 4.37}, {"member": "hexagonal MoSi₂(10-11)", "rev-vdW-DF2": 2.82, "r²SCAN+rVV10": 3.25, "optB88-vdW": 2.77, "RPBE": 4.4}, {"member": "η₂-CuAl(001)", "note": "It moves an atom of the slab by 0.76 Å, so it doesn't simply lie on the face as that was cut.", "rev-vdW-DF2": 3.51, "r²SCAN+rVV10": 4.18, "optB88-vdW": 3.27, "RPBE": 4.8}, {"member": "θ-CuAl₂(001)", "note": "It moves an atom of the slab by 1.01 Å, so it doesn't simply lie on the face as that was cut.", "rev-vdW-DF2": 2.9, "r²SCAN+rVV10": 3.36, "optB88-vdW": 2.6, "RPBE": 4.02}, {"member": "θ-CuAl₂(101)", "rev-vdW-DF2": 3.15, "r²SCAN+rVV10": 3.53, "optB88-vdW": 3.01, "RPBE": 4.72}], "agreement": {"margin": 0.05, "all methods but RPBE": {"on_each_member's_sign": {"agree": 9, "disagree": 0}, "on_each_pair's_order": {"agree": 31, "disagree": 3, "too_close_to_tell": 2}}, "all methods": {"on_each_member's_sign": {"agree": 9, "disagree": 0}, "on_each_pair's_order": {"agree": 30, "disagree": 4, "too_close_to_tell": 2}}, "r²SCAN+rVV10 against rev-vdW-DF2": {"on_each_member's_sign": {"agree": 9, "disagree": 0}, "on_each_pair's_order": {"agree": 33, "disagree": 0, "too_close_to_tell": 3}, "mean_difference": 0.393, "mean_absolute_difference_as_percent_of_the_mean_size": 13.5, "mean_absolute_difference_in_changes_between_members_as_percent_of_their_mean_size": 26.7}, "optB88-vdW against rev-vdW-DF2": {"on_each_member's_sign": {"agree": 9, "disagree": 0}, "on_each_pair's_order": {"agree": 31, "disagree": 2, "too_close_to_tell": 3}, "mean_difference": -0.0833, "mean_absolute_difference_as_percent_of_the_mean_size": 3.5, "mean_absolute_difference_in_changes_between_members_as_percent_of_their_mean_size": 24.0}, "RPBE against rev-vdW-DF2": {"on_each_member's_sign": {"agree": 9, "disagree": 0}, "on_each_pair's_order": {"agree": 30, "disagree": 2, "too_close_to_tell": 4}, "mean_difference": 1.45, "mean_absolute_difference_as_percent_of_the_mean_size": 49.6, "mean_absolute_difference_in_changes_between_members_as_percent_of_their_mean_size": 33.3}}}]}